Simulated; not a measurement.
{"material": "amorphous Si₀.₈Nd₀.₂O₁.₉ on 4H-SiC", "family": "amorphous insulators on GaN and silicon carbide", "design": {"channel": "4H-SiC", "host": "Si", "guest": "Nd", "share": 0.2, "nitrogen": 0}, "what": "one periodic stack of amorphous Si₀.₈Nd₀.₂O₁.₉ and 4H-SiC(0001), with two interfaces", "formula": "Nd8C120H24O88Si152", "method": "Quenched from the melt with the learned potential PET-MAD, and partly relaxed in r²SCAN (our DFT code) with the channel's inner planes held. The barriers use this stack's line-up, HSE06 edges for the channel, and dielectric-dependent PBE0 edges for the vibrating glass. The channel is two mirrored halves, whose backs are capped with hydrogen and face each other across a gap.", "check_against_measurements": {"summary": "Barriers for holes were compared with 18 photoemission values from three groups, mostly of simple oxides on GaN. A change of insulator within one group's values was 0.63 eV off, against 1.03 eV for predicting no change, but among the metal oxides alone it was hardly better than predicting no change. Barriers for electrons failed the same check (1.6 eV off, no better than no change), and oxynitrides, the interface's own dipole and the other properties are unchecked.", "properties": {"barrier for holes": {"bar": "missed, with an error in a change of 0.63 eV, where 0.5 was allowed and predicting no change gives 1.03", "least_change_taken_as_resolved": "0.65 eV"}}, "failed": {"barrier for electrons": "an error in a change of 1.63 eV, against a bar of 0.50 and 1.60 for predicting no change"}}, "known_limit": "Against 12 measured cases on GaN and SiC, ten of this method's conduction edges were within about 0.8 eV, as often high as low. MgO's was about 3 eV too low, and that of an oxide of Al and Ti 1.5 eV too high. So a change in the barrier for electrons between insulators was no better than predicting none. Where our DFT code holds a lanthanide's 4f shell in the core, it uses pslibrary's PAW files with an added f projector. That projector was set by agreement with VASP, so a repeat in VASP isn't wholly independent.", "caveats": ["The learned potential treated Nd as La. DFT has Nd with its 4f shell in the core, so the edges leave out any 4f levels.", "By our own rule, a cell is partly crystallised if its cations' strongest Bragg peak is over half a perfect crystal's. Glassy ones have 0.15 to 0.4 of it, and some lie between.", "The hybrid's gaps of these glasses can miss those of real films by about 2 eV either way. Silica's is 9.9 eV against a measured 8.9 (Afanas'ev and Stesmans, 2000), and MgO's barriers on GaN are 2.3 eV for holes and 0.1 for electrons, against a measured 1.2 and 2.8 (Supardan and colleagues, 2019)."], "against_photoemission": "This very pair wasn't compared. In the check's SiO₂ on 4H-SiC, the insulator's conduction edge over the channel's valence edge is 0.13 eV above one group's measured value, and the barrier for holes is 0.88 eV above one group's measured value. This design may miss by another amount.", "quench_ps": 13.8, "partly_crystallised": false, "strongest_bragg_peak_of_the_cations": 0.202, "barriers_ev": {"electrons": 3.589, "holes": 1.216}, "r2scan_gap_at_one_k_point_ev": 1.639, "largest_force_left_ev_angstrom": 0.318, "structure_from_learned_potential": {"lattice_angstrom": [[9.228, 5.328, 0.0], [-9.228, 5.328, 0.0], [0.0, 0.0, 48.548]], "sites_fractional": [["Si", 0.0011, 0.5062, 0.5638], ["Si", 0.1669, 0.8379, 0.5625], ["Si", 0.0011, 0.0014, 0.5655], ["Si", 0.1674, 0.3367, 0.5587], ["Si", 0.3311, 0.6743, 0.5648], ["Si", 0.3386, 0.1712, 0.5642], ["Si", 0.504, 0.4995, 0.5654], ["Si", 0.6569, 0.8265, 0.5661], ["Si", 0.4972, 0.0008, 0.5637], ["Si", 0.6659, 0.3371, 0.5642], ["Si", 0.8412, 0.6779, 0.5668], ["Si", 0.8331, 0.1742, 0.567], ["C", 0.1657, 0.6692, 0.5505], ["C", 0.3335, 0.0046, 0.5504], ["C", 0.1679, 0.1693, 0.5525], ["C", 0.3361, 0.5055, 0.5538], ["C", 0.4986, 0.8347, 0.5509], ["C", 0.5005, 0.3359, 0.5502], ["C", 0.6687, 0.6672, 0.5526], ["C", 0.8305, 0.0018, 0.555], ["C", 0.6671, 0.1691, 0.5525], ["C", 0.8339, 0.5056, 0.5525], ["C", 0.0014, 0.8386, 0.5509], ["C", 1.0, 0.3359, 0.5517], ["Si", 0.1665, 0.6673, 0.5121], ["Si", 0.3337, 0.0011, 0.5121], ["Si", 0.1667, 0.1664, 0.5123], ["Si", 0.3345, 0.5016, 0.5126], ["Si", 0.4998, 0.8336, 0.5125], ["Si", 0.5007, 0.3338, 0.5121], ["Si", 0.6676, 0.6665, 0.5133], ["Si", 0.8318, 0.9998, 0.5139], ["Si", 0.6667, 0.1667, 0.513], ["Si", 0.8331, 0.5018, 0.5131], ["Si", 0.9996, 0.8337, 0.5124], ["Si", 0.9994, 0.3333, 0.5121], ["C", 0.1667, 0.5, 0.4998], ["C", 0.3333, 0.8333, 0.4998], ["C", 0.1667, 1.0, 0.4998], ["C", 0.3333, 0.3333, 0.4998], ["C", 0.5, 0.6667, 0.4998], ["C", 0.5, 0.1667, 0.4998], ["C", 0.6667, 0.5, 0.4998], ["C", 0.8333, 0.8333, 0.4998], ["C", 0.6667, 1.0, 0.4998], ["C", 0.8333, 0.3333, 0.4998], ["C", 0.0, 0.6667, 0.4998], ["C", 0.0, 0.1667, 0.4998], ["Si", 0.1667, 0.5, 0.4608], ["Si", 0.3333, 0.8333, 0.4608], ["Si", 0.1667, 1.0, 0.4608], ["Si", 0.3333, 0.3333, 0.4608], ["Si", 0.5, 0.6667, 0.4608], ["Si", 0.5, 0.1667, 0.4608], ["Si", 0.6667, 0.5, 0.4608], ["Si", 0.8333, 0.8333, 0.4608], ["Si", 0.6667, 1.0, 0.4608], ["Si", 0.8333, 0.3333, 0.4608], ["Si", 0.0, 0.6667, 0.4608], ["Si", 0.0, 0.1667, 0.4608], ["C", 0.1667, 0.6667, 0.4478], ["C", 0.3333, 0.0, 0.4478], ["C", 0.1667, 0.1667, 0.4478], ["C", 0.3333, 0.5, 0.4478], ["C", 0.5, 0.8333, 0.4478], ["C", 0.5, 0.3333, 0.4478], ["C", 0.6667, 0.6667, 0.4478], ["C", 0.8333, 0.0, 0.4478], ["C", 0.6667, 0.1667, 0.4478], ["C", 0.8333, 0.5, 0.4478], ["C", 0.0, 0.8333, 0.4478], ["C", 0.0, 0.3333, 0.4478], ["Si", 0.1667, 0.6667, 0.4089], ["Si", 0.3333, 0.0, 0.4089], ["Si", 0.1667, 0.1667, 0.4089], ["Si", 0.3333, 0.5, 0.4089], ["Si", 0.5, 0.8333, 0.4089], ["Si", 0.5, 0.3333, 0.4089], ["Si", 0.6667, 0.6667, 0.4089], ["Si", 0.8333, 0.0, 0.4089], ["Si", 0.6667, 0.1667, 0.4089], ["Si", 0.8333, 0.5, 0.4089], ["Si", 0.0, 0.8333, 0.4089], ["Si", 0.0, 0.3333, 0.4089], ["C", 1.0, 0.5, 0.396], ["C", 0.1667, 0.8333, 0.396], ["C", 0.0, 0.0, 0.396], ["C", 0.1667, 0.3333, 0.396], ["C", 0.3333, 0.6667, 0.396], ["C", 0.3333, 0.1667, 0.396], ["C", 0.5, 0.5, 0.396], ["C", 0.6667, 0.8333, 0.396], ["C", 0.5, 1.0, 0.396], ["C", 0.6667, 0.3333, 0.396], ["C", 0.8333, 0.6667, 0.396], ["C", 0.8333, 0.1667, 0.396], ["Si", 1.0, 0.5, 0.357], ["Si", 0.1667, 0.8333, 0.357], ["Si", 0.0, 0.0, 0.357], ["Si", 0.1667, 0.3333, 0.357], ["Si", 0.3333, 0.6667, 0.357], ["Si", 0.3333, 0.1667, 0.357], ["Si", 0.5, 0.5, 0.357], ["Si", 0.6667, 0.8333, 0.357], ["Si", 0.5, 1.0, 0.357], ["Si", 0.6667, 0.3333, 0.357], ["Si", 0.8333, 0.6667, 0.357], ["Si", 0.8333, 0.1667, 0.357], ["C", 0.1667, 0.6667, 0.344], ["C", 0.3333, 0.0, 0.344], ["C", 0.1667, 0.1667, 0.344], ["C", 0.3333, 0.5, 0.344], ["C", 0.5, 0.8333, 0.344], ["C", 0.5, 0.3333, 0.344], ["C", 0.6667, 0.6667, 0.344], ["C", 0.8333, 0.0, 0.344], ["C", 0.6667, 0.1667, 0.344], ["C", 0.8333, 0.5, 0.344], ["C", 0.0, 0.8333, 0.344], ["C", 0.0, 0.3333, 0.344], ["H", 0.1667, 0.6667, 0.322], ["H", 0.3333, 0.0, 0.322], ["H", 0.1667, 0.1667, 0.322], ["H", 0.3333, 0.5, 0.322], ["H", 0.5, 0.8333, 0.322], ["H", 0.5, 0.3333, 0.322], ["H", 0.6667, 0.6667, 0.322], ["H", 0.8333, 0.0, 0.322], ["H", 0.6667, 0.1667, 0.322], ["H", 0.8333, 0.5, 0.322], ["H", 0.0, 0.8333, 0.322], ["H", 0.0, 0.3333, 0.322], ["Si", 0.0041, 0.5071, 0.0023], ["Si", 0.1688, 0.8398, 0.0019], ["Si", 0.001, 0.0036, 0.9987], ["Si", 0.1678, 0.3378, 0.0008], ["Si", 0.3346, 0.6768, 0.9991], ["Si", 0.3353, 0.1715, 0.001], ["Si", 0.5034, 0.5026, 0.9997], ["Si", 0.6673, 0.8353, 0.9991], ["Si", 0.5006, 0.0038, 0.0007], ["Si", 0.6658, 0.3362, 0.001], ["Si", 0.839, 0.6745, 0.9988], ["Si", 0.8383, 0.1754, 0.001], ["C", 0.1693, 0.6724, 0.0139], ["C", 0.3362, 0.0061, 0.0139], ["C", 0.1681, 0.1709, 0.0125], ["C", 0.3367, 0.5072, 0.011], ["C", 0.5024, 0.8375, 0.0128], ["C", 0.5014, 0.3375, 0.0141], ["C", 0.6695, 0.6697, 0.0119], ["C", 0.8334, 0.004, 0.0119], ["C", 0.6683, 0.1702, 0.0124], ["C", 0.834, 0.5041, 0.0122], ["C", 0.0014, 0.838, 0.013], ["C", 0.0034, 0.3389, 0.0146], ["Si", 0.1674, 0.6675, 0.0525], ["Si", 0.3338, 0.0012, 0.0524], ["Si", 0.1666, 0.1671, 0.0518], ["Si", 0.3341, 0.5016, 0.0514], ["Si", 0.5004, 0.8338, 0.0518], ["Si", 0.5002, 0.3341, 0.0524], ["Si", 0.6673, 0.6672, 0.0515], ["Si", 0.8331, 0.0004, 0.0515], ["Si", 0.6667, 0.1669, 0.052], ["Si", 0.8331, 0.501, 0.0519], ["Si", 0.9998, 0.8341, 0.0519], ["Si", 0.0007, 0.3339, 0.0527], ["C", 0.1667, 0.5, 0.0647], ["C", 0.3333, 0.8333, 0.0647], ["C", 0.1667, 1.0, 0.0647], ["C", 0.3333, 0.3333, 0.0647], ["C", 0.5, 0.6667, 0.0647], ["C", 0.5, 0.1667, 0.0647], ["C", 0.6667, 0.5, 0.0647], ["C", 0.8333, 0.8333, 0.0647], ["C", 0.6667, 1.0, 0.0647], ["C", 0.8333, 0.3333, 0.0647], ["C", 0.0, 0.6667, 0.0647], ["C", 0.0, 0.1667, 0.0647], ["Si", 0.1667, 0.5, 0.1037], ["Si", 0.3333, 0.8333, 0.1037], ["Si", 0.1667, 1.0, 0.1037], ["Si", 0.3333, 0.3333, 0.1037], ["Si", 0.5, 0.6667, 0.1037], ["Si", 0.5, 0.1667, 0.1037], ["Si", 0.6667, 0.5, 0.1037], ["Si", 0.8333, 0.8333, 0.1037], ["Si", 0.6667, 1.0, 0.1037], ["Si", 0.8333, 0.3333, 0.1037], ["Si", 0.0, 0.6667, 0.1037], ["Si", 0.0, 0.1667, 0.1037], ["C", 0.1667, 0.6667, 0.1167], ["C", 0.3333, 0.0, 0.1167], ["C", 0.1667, 0.1667, 0.1167], ["C", 0.3333, 0.5, 0.1167], ["C", 0.5, 0.8333, 0.1167], ["C", 0.5, 0.3333, 0.1167], ["C", 0.6667, 0.6667, 0.1167], ["C", 0.8333, 0.0, 0.1167], ["C", 0.6667, 0.1667, 0.1167], ["C", 0.8333, 0.5, 0.1167], ["C", 0.0, 0.8333, 0.1167], ["C", 0.0, 0.3333, 0.1167], ["Si", 0.1667, 0.6667, 0.1556], ["Si", 0.3333, 0.0, 0.1556], ["Si", 0.1667, 0.1667, 0.1556], ["Si", 0.3333, 0.5, 0.1556], ["Si", 0.5, 0.8333, 0.1556], ["Si", 0.5, 0.3333, 0.1556], ["Si", 0.6667, 0.6667, 0.1556], ["Si", 0.8333, 0.0, 0.1556], ["Si", 0.6667, 0.1667, 0.1556], ["Si", 0.8333, 0.5, 0.1556], ["Si", 0.0, 0.8333, 0.1556], ["Si", 0.0, 0.3333, 0.1556], ["C", 1.0, 0.5, 0.1684], ["C", 0.1667, 0.8333, 0.1684], ["C", 0.0, 0.0, 0.1684], ["C", 0.1667, 0.3333, 0.1684], ["C", 0.3333, 0.6667, 0.1684], ["C", 0.3333, 0.1667, 0.1684], ["C", 0.5, 0.5, 0.1684], ["C", 0.6667, 0.8333, 0.1684], ["C", 0.5, 1.0, 0.1684], ["C", 0.6667, 0.3333, 0.1684], ["C", 0.8333, 0.6667, 0.1684], ["C", 0.8333, 0.1667, 0.1684], ["Si", 1.0, 0.5, 0.2075], ["Si", 0.1667, 0.8333, 0.2075], ["Si", 0.0, 0.0, 0.2075], ["Si", 0.1667, 0.3333, 0.2075], ["Si", 0.3333, 0.6667, 0.2075], ["Si", 0.3333, 0.1667, 0.2075], ["Si", 0.5, 0.5, 0.2075], ["Si", 0.6667, 0.8333, 0.2075], ["Si", 0.5, 1.0, 0.2075], ["Si", 0.6667, 0.3333, 0.2075], ["Si", 0.8333, 0.6667, 0.2075], ["Si", 0.8333, 0.1667, 0.2075], ["C", 0.1667, 0.6667, 0.2204], ["C", 0.3333, 0.0, 0.2204], ["C", 0.1667, 0.1667, 0.2204], ["C", 0.3333, 0.5, 0.2204], ["C", 0.5, 0.8333, 0.2204], ["C", 0.5, 0.3333, 0.2204], ["C", 0.6667, 0.6667, 0.2204], ["C", 0.8333, 0.0, 0.2204], ["C", 0.6667, 0.1667, 0.2204], ["C", 0.8333, 0.5, 0.2204], ["C", 0.0, 0.8333, 0.2204], ["C", 0.0, 0.3333, 0.2204], ["H", 0.1667, 0.6667, 0.2425], ["H", 0.3333, 0.0, 0.2425], ["H", 0.1667, 0.1667, 0.2425], ["H", 0.3333, 0.5, 0.2425], ["H", 0.5, 0.8333, 0.2425], ["H", 0.5, 0.3333, 0.2425], ["H", 0.6667, 0.6667, 0.2425], ["H", 0.8333, 0.0, 0.2425], ["H", 0.6667, 0.1667, 0.2425], ["H", 0.8333, 0.5, 0.2425], ["H", 0.0, 0.8333, 0.2425], ["H", 0.0, 0.3333, 0.2425], ["O", 0.7442, 0.1348, 0.6984], ["O", 0.4186, 0.2398, 0.8716], ["O", 0.3546, 0.1913, 0.967], ["Si", 0.5083, 0.6549, 0.8866], ["O", 0.3155, 0.8522, 0.642], ["O", 0.4081, 0.844, 0.6893], ["O", 0.0385, 0.8762, 0.6476], ["O", 0.3588, 0.1896, 0.5977], ["O", 0.4231, 0.726, 0.7606], ["O", 0.5805, 0.892, 0.8013], ["O", 0.5586, 0.6381, 0.7957], ["O", 0.1475, 0.3424, 0.9666], ["Si", 0.5433, 0.3712, 0.8883], ["O", 0.4689, 0.9801, 0.5967], ["O", 0.877, 0.7339, 0.8686], ["O", 0.0207, 0.0, 0.5985], ["O", 0.9773, 0.2036, 0.6661], ["O", 0.8524, 0.687, 0.9654], ["Si", 0.5023, 0.3296, 0.6114], ["O", 0.7888, 0.7805, 0.9195], ["O", 0.2078, 0.5933, 0.7266], ["Si", 0.8767, 0.1017, 0.6918], ["O", 0.8713, 0.7146, 0.5998], ["O", 0.1417, 0.9594, 0.7836], ["O", 0.5412, 0.3898, 0.7752], ["O", 0.6949, 0.2767, 0.7399], ["O", 0.4184, 0.0963, 0.7638], ["Si", 0.6661, 0.8364, 0.9326], ["Si", 0.7531, 0.7243, 0.7407], ["Si", 0.251, 0.6698, 0.7555], ["O", 0.1837, 0.0748, 0.7251], ["O", 0.0124, 0.502, 0.9682], ["O", 0.9878, 0.1698, 0.7175], ["O", 0.3209, 0.6956, 0.598], ["Si", 0.4692, 0.9218, 0.6605], ["Si", 0.8787, 0.6901, 0.9323], ["O", 0.4189, 0.8552, 0.8477], ["Nd", 0.1676, 0.8903, 0.6954], ["O", 0.1661, 0.5657, 0.7822], ["O", 0.7703, 0.638, 0.7674], ["Nd", 0.7433, 0.2832, 0.9208], ["O", 0.9879, 0.3418, 0.9233], ["O", 0.1892, 0.847, 0.9686], ["Si", 0.9493, 0.8647, 0.6208], ["O", 0.6179, 0.6175, 0.7197], ["Si", 0.8192, 0.833, 0.8804], ["O", 0.0409, 0.8008, 0.9206], ["O", 0.5165, 0.7141, 0.9181], ["Si", 0.1313, 0.1908, 0.7321], ["O", 0.0986, 0.3581, 0.6246], ["Si", 0.951, 0.3636, 0.6181], ["O", 0.8269, 0.5299, 0.9226], ["O", 0.6528, 0.781, 0.8717], ["Si", 0.5041, 0.2103, 0.668], ["Si", 0.4826, 0.9451, 0.8185], ["O", 0.7031, 0.8318, 0.7569], ["Si", 0.1833, 0.8515, 0.9014], ["O", 0.9215, 0.9999, 0.8832], ["Si", 0.4961, 0.3308, 0.954], ["O", 0.9008, 0.4123, 0.7014], ["O", 0.1578, 0.6151, 0.8357], ["Si", 0.1461, 0.2303, 0.8287], ["O", 0.5047, 0.4782, 0.9657], ["O", 0.544, 0.0959, 0.6557], ["O", 0.4819, 0.992, 0.9666], ["Nd", 0.6752, 0.2769, 0.7878], ["O", 0.8453, 0.2147, 0.6], ["O", 0.5296, 0.5143, 0.8869], ["Si", 0.9788, 0.4998, 0.6737], ["Si", 0.3213, 0.8415, 0.6096], ["O", 0.1699, 0.2094, 0.8604], ["Nd", 0.8723, 0.5438, 0.8483], ["O", 0.0093, 0.0816, 0.8152], ["O", 0.5244, 0.3213, 0.9217], ["O", 0.7268, 0.0001, 0.9241], ["O", 0.4999, 0.4723, 0.5988], ["O", 0.3199, 0.8844, 0.922], ["Si", 0.64, 0.5462, 0.7893], ["O", 0.5791, 0.8952, 0.6421], ["O", 0.6471, 0.3366, 0.5976], ["Si", 0.3308, 0.8548, 0.9542], ["O", 0.6288, 0.3115, 0.6909], ["Si", 0.5685, 0.775, 0.7784], ["O", 0.1807, 0.8405, 0.596], ["O", 0.2632, 0.2239, 0.8076], ["O", 0.2757, 0.3501, 0.7283], ["O", 0.3588, 0.1277, 0.6854], ["O", 0.998, 0.0023, 0.9661], ["Si", 0.1288, 0.349, 0.6582], ["Nd", 0.4476, 0.2756, 0.7311], ["Si", 0.6313, 0.7865, 0.6319], ["O", 0.0845, 0.1654, 0.7646], ["O", 0.6414, 0.3266, 0.9666], ["O", 0.6564, 0.8159, 0.9657], ["O", 0.9231, 0.4236, 0.8117], ["Nd", 0.0013, 0.1056, 0.9248], ["O", 0.8109, 0.9342, 0.687], ["Nd", 0.3721, 0.5813, 0.6987], ["O", 0.2068, 0.9857, 0.8827], ["Si", 0.2844, 0.9487, 0.7749], ["O", 0.3321, 0.8935, 0.802], ["O", 0.8897, 0.4041, 0.6453], ["Si", 0.0955, 0.4892, 0.8109], ["Si", 0.1216, 0.0956, 0.79], ["O", 0.5784, 0.1154, 0.8222], ["O", 0.8617, 0.2164, 0.9674], ["O", 0.3322, 0.7088, 0.9655], ["Si", 0.014, 0.3625, 0.9557], ["O", 0.2275, 0.8121, 0.7533], ["O", 0.6904, 0.3724, 0.8796], ["Si", 0.2824, 0.7074, 0.8586], ["O", 0.7095, 0.5117, 0.8163], ["O", 0.3565, 0.6202, 0.8728], ["Nd", 0.791, 0.7179, 0.6786], ["O", 0.5682, 0.6529, 0.6527], ["O", 0.1307, 0.4977, 0.6706], ["Si", 0.7451, 0.2788, 0.7089], ["O", 0.8985, 0.7899, 0.7226], ["O", 0.5097, 0.32, 0.6439], ["O", 0.1387, 0.3753, 0.8235], ["O", 0.2796, 0.3761, 0.6686], ["O", 0.1774, 0.728, 0.8809], ["O", 0.992, 0.6539, 0.6768], ["O", 0.9983, 0.4996, 0.597], ["Si", 0.2512, 0.1569, 0.8817], ["O", 0.6127, 0.7824, 0.5979], ["O", 0.2322, 0.2058, 0.9116], ["O", 0.8064, 0.8613, 0.6335]]}, "structure_after_r2scan": {"lattice_angstrom": [[9.228, 5.328, 0.0], [-9.228, 5.328, 0.0], [0.0, 0.0, 48.548]], "sites_fractional": [["Si", 0.9996, 0.5027, 0.564], ["Si", 0.165, 0.8338, 0.5627], ["Si", 0.0019, 0.9984, 0.5652], ["Si", 0.1658, 0.3336, 0.5594], ["Si", 0.3296, 0.6701, 0.5649], ["Si", 0.3372, 0.167, 0.5642], ["Si", 0.5017, 0.4943, 0.5661], ["Si", 0.6536, 0.82, 0.566], ["Si", 0.4948, 0.996, 0.5643], ["Si", 0.6649, 0.3337, 0.5643], ["Si", 0.8366, 0.6746, 0.5655], ["Si", 0.832, 0.1692, 0.567], ["C", 0.164, 0.6656, 0.5504], ["C", 0.3321, 0.0008, 0.5505], ["C", 0.1675, 0.1674, 0.5522], ["C", 0.3348, 0.5019, 0.5538], ["C", 0.4974, 0.8319, 0.5509], ["C", 0.4996, 0.3324, 0.5502], ["C", 0.6649, 0.6621, 0.5519], ["C", 0.8293, 0.9973, 0.5551], ["C", 0.6654, 0.1652, 0.5528], ["C", 0.8327, 0.5025, 0.5525], ["C", 0.0006, 0.8351, 0.5504], ["C", 0.9987, 0.3327, 0.5515], ["Si", 0.1661, 0.6667, 0.5123], ["Si", 0.3336, 0.0005, 0.5124], ["Si", 0.1668, 0.1663, 0.5123], ["Si", 0.3343, 0.501, 0.5128], ["Si", 0.4995, 0.8333, 0.5127], ["Si", 0.5006, 0.3334, 0.5124], ["Si", 0.6665, 0.6651, 0.5132], ["Si", 0.8314, 0.9987, 0.5142], ["Si", 0.666, 0.1656, 0.5133], ["Si", 0.833, 0.5013, 0.5132], ["Si", 0.9997, 0.8331, 0.5124], ["Si", 0.9993, 0.3328, 0.5122], ["C", 0.1667, 0.5, 0.4998], ["C", 0.3333, 0.8333, 0.4998], ["C", 0.1667, 1.0, 0.4998], ["C", 0.3333, 0.3333, 0.4998], ["C", 0.5, 0.6667, 0.4998], ["C", 0.5, 0.1667, 0.4998], ["C", 0.6667, 0.5, 0.4998], ["C", 0.8333, 0.8333, 0.4998], ["C", 0.6667, 1.0, 0.4998], ["C", 0.8333, 0.3333, 0.4998], ["C", 0.0, 0.6667, 0.4998], ["C", 0.0, 0.1667, 0.4998], ["Si", 0.1667, 0.5, 0.4608], ["Si", 0.3333, 0.8333, 0.4608], ["Si", 0.1667, 1.0, 0.4608], ["Si", 0.3333, 0.3333, 0.4608], ["Si", 0.5, 0.6667, 0.4608], ["Si", 0.5, 0.1667, 0.4608], ["Si", 0.6667, 0.5, 0.4608], ["Si", 0.8333, 0.8333, 0.4608], ["Si", 0.6667, 1.0, 0.4608], ["Si", 0.8333, 0.3333, 0.4608], ["Si", 0.0, 0.6667, 0.4608], ["Si", 0.0, 0.1667, 0.4608], ["C", 0.1667, 0.6667, 0.4478], ["C", 0.3333, 0.0, 0.4478], ["C", 0.1667, 0.1667, 0.4478], ["C", 0.3333, 0.5, 0.4478], ["C", 0.5, 0.8333, 0.4478], ["C", 0.5, 0.3333, 0.4478], ["C", 0.6667, 0.6667, 0.4478], ["C", 0.8333, 0.0, 0.4478], ["C", 0.6667, 0.1667, 0.4478], ["C", 0.8333, 0.5, 0.4478], ["C", 0.0, 0.8333, 0.4478], ["C", 0.0, 0.3333, 0.4478], ["Si", 0.1667, 0.6667, 0.4089], ["Si", 0.3333, 0.0, 0.4089], ["Si", 0.1667, 0.1667, 0.4089], ["Si", 0.3333, 0.5, 0.4089], ["Si", 0.5, 0.8333, 0.4089], ["Si", 0.5, 0.3333, 0.4089], ["Si", 0.6667, 0.6667, 0.4089], ["Si", 0.8333, 0.0, 0.4089], ["Si", 0.6667, 0.1667, 0.4089], ["Si", 0.8333, 0.5, 0.4089], ["Si", 0.0, 0.8333, 0.4089], ["Si", 0.0, 0.3333, 0.4089], ["C", 1.0, 0.5, 0.396], ["C", 0.1667, 0.8333, 0.396], ["C", 0.0, 0.0, 0.396], ["C", 0.1667, 0.3333, 0.396], ["C", 0.3333, 0.6667, 0.396], ["C", 0.3333, 0.1667, 0.396], ["C", 0.5, 0.5, 0.396], ["C", 0.6667, 0.8333, 0.396], ["C", 0.5, 1.0, 0.396], ["C", 0.6667, 0.3333, 0.396], ["C", 0.8333, 0.6667, 0.396], ["C", 0.8333, 0.1667, 0.396], ["Si", 1.0, 0.5, 0.357], ["Si", 0.1667, 0.8333, 0.357], ["Si", 0.0, 0.0, 0.357], ["Si", 0.1667, 0.3333, 0.357], ["Si", 0.3333, 0.6667, 0.357], ["Si", 0.3333, 0.1667, 0.357], ["Si", 0.5, 0.5, 0.357], ["Si", 0.6667, 0.8333, 0.357], ["Si", 0.5, 1.0, 0.357], ["Si", 0.6667, 0.3333, 0.357], ["Si", 0.8333, 0.6667, 0.357], ["Si", 0.8333, 0.1667, 0.357], ["C", 0.1667, 0.6667, 0.344], ["C", 0.3333, 0.0, 0.344], ["C", 0.1667, 0.1667, 0.344], ["C", 0.3333, 0.5, 0.344], ["C", 0.5, 0.8333, 0.344], ["C", 0.5, 0.3333, 0.344], ["C", 0.6667, 0.6667, 0.344], ["C", 0.8333, 0.0, 0.344], ["C", 0.6667, 0.1667, 0.344], ["C", 0.8333, 0.5, 0.344], ["C", 0.0, 0.8333, 0.344], ["C", 0.0, 0.3333, 0.344], ["H", 0.1667, 0.6667, 0.322], ["H", 0.3333, 0.0, 0.322], ["H", 0.1667, 0.1667, 0.322], ["H", 0.3333, 0.5, 0.322], ["H", 0.5, 0.8333, 0.322], ["H", 0.5, 0.3333, 0.322], ["H", 0.6667, 0.6667, 0.322], ["H", 0.8333, 0.0, 0.322], ["H", 0.6667, 0.1667, 0.322], ["H", 0.8333, 0.5, 0.322], ["H", 0.0, 0.8333, 0.322], ["H", 0.0, 0.3333, 0.322], ["Si", 0.0028, 0.5023, 0.0016], ["Si", 0.1671, 0.836, 0.0016], ["Si", 0.9987, 0.0001, 0.9979], ["Si", 0.1658, 0.333, 0.0004], ["Si", 0.3331, 0.6722, 0.9991], ["Si", 0.3332, 0.1672, 0.0011], ["Si", 0.5022, 0.4982, 0.9994], ["Si", 0.665, 0.8297, 0.9989], ["Si", 0.4982, 0.9991, 0.0003], ["Si", 0.6644, 0.3317, 0.0011], ["Si", 0.8379, 0.6702, 0.999], ["Si", 0.8355, 0.1705, 0.0009], ["C", 0.1671, 0.6682, 0.0138], ["C", 0.3345, 0.0023, 0.0139], ["C", 0.1661, 0.167, 0.0124], ["C", 0.3352, 0.5029, 0.0108], ["C", 0.5012, 0.8337, 0.0127], ["C", 0.5002, 0.3338, 0.0141], ["C", 0.6683, 0.6655, 0.012], ["C", 0.8312, 0.9998, 0.0117], ["C", 0.6661, 0.1659, 0.0125], ["C", 0.8332, 0.5002, 0.0121], ["C", 0.0004, 0.8353, 0.0128], ["C", 0.0017, 0.3348, 0.0144], ["Si", 0.1669, 0.6667, 0.0522], ["Si", 0.3336, 0.0006, 0.0523], ["Si", 0.1661, 0.1663, 0.0516], ["Si", 0.3339, 0.5009, 0.0512], ["Si", 0.5003, 0.8333, 0.0516], ["Si", 0.5001, 0.3336, 0.0523], ["Si", 0.667, 0.6662, 0.0513], ["Si", 0.8327, 0.9996, 0.0512], ["Si", 0.6661, 0.1659, 0.0519], ["Si", 0.8331, 0.5003, 0.0517], ["Si", 0.9999, 0.8338, 0.0516], ["Si", 0.0004, 0.3334, 0.0525], ["C", 0.1667, 0.5, 0.0647], ["C", 0.3333, 0.8333, 0.0647], ["C", 0.1667, 1.0, 0.0647], ["C", 0.3333, 0.3333, 0.0647], ["C", 0.5, 0.6667, 0.0647], ["C", 0.5, 0.1667, 0.0647], ["C", 0.6667, 0.5, 0.0647], ["C", 0.8333, 0.8333, 0.0647], ["C", 0.6667, 1.0, 0.0647], ["C", 0.8333, 0.3333, 0.0647], ["C", 0.0, 0.6667, 0.0647], ["C", 0.0, 0.1667, 0.0647], ["Si", 0.1667, 0.5, 0.1037], ["Si", 0.3333, 0.8333, 0.1037], ["Si", 0.1667, 1.0, 0.1037], ["Si", 0.3333, 0.3333, 0.1037], ["Si", 0.5, 0.6667, 0.1037], ["Si", 0.5, 0.1667, 0.1037], ["Si", 0.6667, 0.5, 0.1037], ["Si", 0.8333, 0.8333, 0.1037], ["Si", 0.6667, 1.0, 0.1037], ["Si", 0.8333, 0.3333, 0.1037], ["Si", 0.0, 0.6667, 0.1037], ["Si", 0.0, 0.1667, 0.1037], ["C", 0.1667, 0.6667, 0.1167], ["C", 0.3333, 0.0, 0.1167], ["C", 0.1667, 0.1667, 0.1167], ["C", 0.3333, 0.5, 0.1167], ["C", 0.5, 0.8333, 0.1167], ["C", 0.5, 0.3333, 0.1167], ["C", 0.6667, 0.6667, 0.1167], ["C", 0.8333, 0.0, 0.1167], ["C", 0.6667, 0.1667, 0.1167], ["C", 0.8333, 0.5, 0.1167], ["C", 0.0, 0.8333, 0.1167], ["C", 0.0, 0.3333, 0.1167], ["Si", 0.1667, 0.6667, 0.1556], ["Si", 0.3333, 0.0, 0.1556], ["Si", 0.1667, 0.1667, 0.1556], ["Si", 0.3333, 0.5, 0.1556], ["Si", 0.5, 0.8333, 0.1556], ["Si", 0.5, 0.3333, 0.1556], ["Si", 0.6667, 0.6667, 0.1556], ["Si", 0.8333, 0.0, 0.1556], ["Si", 0.6667, 0.1667, 0.1556], ["Si", 0.8333, 0.5, 0.1556], ["Si", 0.0, 0.8333, 0.1556], ["Si", 0.0, 0.3333, 0.1556], ["C", 1.0, 0.5, 0.1684], ["C", 0.1667, 0.8333, 0.1684], ["C", 0.0, 0.0, 0.1684], ["C", 0.1667, 0.3333, 0.1684], ["C", 0.3333, 0.6667, 0.1684], ["C", 0.3333, 0.1667, 0.1684], ["C", 0.5, 0.5, 0.1684], ["C", 0.6667, 0.8333, 0.1684], ["C", 0.5, 1.0, 0.1684], ["C", 0.6667, 0.3333, 0.1684], ["C", 0.8333, 0.6667, 0.1684], ["C", 0.8333, 0.1667, 0.1684], ["Si", 1.0, 0.5, 0.2075], ["Si", 0.1667, 0.8333, 0.2075], ["Si", 0.0, 0.0, 0.2075], ["Si", 0.1667, 0.3333, 0.2075], ["Si", 0.3333, 0.6667, 0.2075], ["Si", 0.3333, 0.1667, 0.2075], ["Si", 0.5, 0.5, 0.2075], ["Si", 0.6667, 0.8333, 0.2075], ["Si", 0.5, 1.0, 0.2075], ["Si", 0.6667, 0.3333, 0.2075], ["Si", 0.8333, 0.6667, 0.2075], ["Si", 0.8333, 0.1667, 0.2075], ["C", 0.1667, 0.6667, 0.2204], ["C", 0.3333, 0.0, 0.2204], ["C", 0.1667, 0.1667, 0.2204], ["C", 0.3333, 0.5, 0.2204], ["C", 0.5, 0.8333, 0.2204], ["C", 0.5, 0.3333, 0.2204], ["C", 0.6667, 0.6667, 0.2204], ["C", 0.8333, 0.0, 0.2204], ["C", 0.6667, 0.1667, 0.2204], ["C", 0.8333, 0.5, 0.2204], ["C", 0.0, 0.8333, 0.2204], ["C", 0.0, 0.3333, 0.2204], ["H", 0.1667, 0.6667, 0.2425], ["H", 0.3333, 0.0, 0.2425], ["H", 0.1667, 0.1667, 0.2425], ["H", 0.3333, 0.5, 0.2425], ["H", 0.5, 0.8333, 0.2425], ["H", 0.5, 0.3333, 0.2425], ["H", 0.6667, 0.6667, 0.2425], ["H", 0.8333, 0.0, 0.2425], ["H", 0.6667, 0.1667, 0.2425], ["H", 0.8333, 0.5, 0.2425], ["H", 0.0, 0.8333, 0.2425], ["H", 0.0, 0.3333, 0.2425], ["O", 0.7645, 0.1147, 0.6972], ["O", 0.4096, 0.2104, 0.8724], ["O", 0.3514, 0.1844, 0.9673], ["Si", 0.4994, 0.6293, 0.887], ["O", 0.306, 0.8347, 0.6427], ["O", 0.3946, 0.8201, 0.6914], ["O", 0.0002, 0.8371, 0.6454], ["O", 0.3578, 0.1801, 0.5976], ["O", 0.4121, 0.6849, 0.7594], ["O", 0.5627, 0.8285, 0.803], ["O", 0.5309, 0.5749, 0.7929], ["O", 0.1434, 0.3333, 0.9663], ["Si", 0.5335, 0.3456, 0.8883], ["O", 0.4646, 0.9699, 0.5974], ["O", 0.8593, 0.693, 0.8689], ["O", 0.033, 0.9981, 0.5977], ["O", 0.9916, 0.1828, 0.6639], ["O", 0.8525, 0.679, 0.9657], ["Si", 0.5004, 0.3172, 0.6121], ["O", 0.779, 0.7532, 0.9199], ["O", 0.1951, 0.55, 0.7265], ["Si", 0.8917, 0.0765, 0.6892], ["O", 0.8553, 0.7139, 0.5981], ["O", 0.1487, 0.9316, 0.7836], ["O", 0.5254, 0.331, 0.7735], ["O", 0.6968, 0.239, 0.7391], ["O", 0.4247, 0.0488, 0.7624], ["Si", 0.6602, 0.8146, 0.9325], ["Si", 0.7394, 0.6799, 0.7397], ["Si", 0.2398, 0.6267, 0.7554], ["O", 0.1989, 0.0383, 0.7272], ["O", 0.0122, 0.4932, 0.9676], ["O", 0.0055, 0.1325, 0.7147], ["O", 0.314, 0.6862, 0.5979], ["Si", 0.4545, 0.8844, 0.6615], ["Si", 0.8735, 0.6717, 0.9327], ["O", 0.4033, 0.8176, 0.8479], ["Nd", 0.1913, 0.8442, 0.7029], ["O", 0.1558, 0.5306, 0.7827], ["O", 0.7486, 0.5821, 0.7652], ["Nd", 0.7361, 0.2718, 0.9221], ["O", 0.9787, 0.3218, 0.9229], ["O", 0.1879, 0.8418, 0.9684], ["Si", 0.9333, 0.8628, 0.6189], ["O", 0.6078, 0.5815, 0.7175], ["Si", 0.8109, 0.7998, 0.8806], ["O", 0.0346, 0.7765, 0.9204], ["O", 0.5099, 0.6905, 0.9185], ["Si", 0.143, 0.1537, 0.7314], ["O", 0.1054, 0.3507, 0.623], ["Si", 0.9564, 0.3567, 0.6179], ["O", 0.819, 0.5091, 0.9246], ["O", 0.6453, 0.7552, 0.8722], ["Si", 0.5053, 0.1709, 0.6672], ["Si", 0.474, 0.8977, 0.8182], ["O", 0.6902, 0.7839, 0.7574], ["Si", 0.175, 0.8237, 0.9008], ["O", 0.9212, 0.9648, 0.884], ["Si", 0.4933, 0.3213, 0.9541], ["O", 0.9024, 0.395, 0.7015], ["O", 0.1393, 0.5736, 0.837], ["Si", 0.139, 0.1959, 0.8283], ["O", 0.5043, 0.4704, 0.9655], ["O", 0.5515, 0.0583, 0.6555], ["O", 0.4778, 0.9848, 0.9662], ["Nd", 0.6666, 0.2309, 0.7865], ["O", 0.8471, 0.2095, 0.5999], ["O", 0.5185, 0.4873, 0.8868], ["Si", 0.9905, 0.4831, 0.6746], ["Si", 0.3156, 0.8309, 0.6102], ["O", 0.1606, 0.1781, 0.8603], ["Nd", 0.8507, 0.506, 0.846], ["O", 0.0075, 0.0473, 0.8139], ["O", 0.5174, 0.3026, 0.9221], ["O", 0.7241, 0.9782, 0.9236], ["O", 0.4931, 0.458, 0.5993], ["O", 0.3139, 0.865, 0.9216], ["Si", 0.6182, 0.4893, 0.7869], ["O", 0.5368, 0.8167, 0.6456], ["O", 0.6472, 0.3318, 0.5977], ["Si", 0.3275, 0.8457, 0.9539], ["O", 0.629, 0.2725, 0.6904], ["Si", 0.5524, 0.7222, 0.7781], ["O", 0.1777, 0.8332, 0.5961], ["O", 0.2619, 0.1944, 0.8082], ["O", 0.2881, 0.3119, 0.7262], ["O", 0.3617, 0.0838, 0.6851], ["O", 0.9927, 0.9994, 0.9654], ["Si", 0.139, 0.332, 0.6561], ["Nd", 0.4534, 0.2258, 0.7296], ["Si", 0.64, 0.7699, 0.6302], ["O", 0.0935, 0.1376, 0.7636], ["O", 0.6377, 0.3164, 0.9668], ["O", 0.6493, 0.8013, 0.9658], ["O", 0.9092, 0.3854, 0.8113], ["Nd", 0.9899, 0.0914, 0.9234], ["O", 0.8171, 0.9097, 0.6833], ["Nd", 0.3669, 0.5306, 0.7016], ["O", 0.1993, 0.953, 0.8807], ["Si", 0.2843, 0.9105, 0.7744], ["O", 0.325, 0.8469, 0.8011], ["O", 0.8997, 0.3939, 0.646], ["Si", 0.0822, 0.4518, 0.8112], ["Si", 0.1261, 0.0667, 0.7896], ["O", 0.5761, 0.0677, 0.8204], ["O", 0.8554, 0.2089, 0.9672], ["O", 0.3298, 0.7015, 0.9656], ["Si", 0.0094, 0.3513, 0.955], ["O", 0.218, 0.7721, 0.7525], ["O", 0.6838, 0.3503, 0.8802], ["Si", 0.2675, 0.6709, 0.8591], ["O", 0.6882, 0.4595, 0.8145], ["O", 0.3443, 0.5876, 0.8738], ["Nd", 0.8155, 0.7019, 0.6778], ["O", 0.6267, 0.635, 0.6465], ["O", 0.1378, 0.4728, 0.6715], ["Si", 0.7528, 0.2506, 0.7081], ["O", 0.8902, 0.7525, 0.7235], ["O", 0.5058, 0.2819, 0.6438], ["O", 0.1264, 0.3378, 0.8229], ["O", 0.2931, 0.3621, 0.6654], ["O", 0.1665, 0.6942, 0.8819], ["O", 0.0161, 0.6425, 0.6783], ["O", 0.9978, 0.4928, 0.5972], ["Si", 0.2398, 0.1229, 0.8816], ["O", 0.5968, 0.7616, 0.5968], ["O", 0.2172, 0.1646, 0.9118], ["O", 0.8065, 0.8996, 0.6264]]}, "definitions": "The barrier for holes is the channel's valence edge less the insulator's, and that for electrons is the insulator's conduction edge less the channel's. By our own rule, the glass's valence edge passes over one filled level for every 20 anions, which in oxides usually puts it 0.2 to 0.7 eV under the highest, and with nitrogen can put it further. Its conduction edge passes over up to as many empty levels that are spread over fewer than ten atoms.", "run_times": ["r²SCAN and HSE06 on the channel's crystal in our DFT code (8 atoms): 8 s on 16 vCPUs (Intel Xeon).", "melt, quench and vibrations of the glass with PET-MAD, 6 runs (116 atoms): 2,160 to 2,812 s each on 4 vCPUs (AMD EPYC).", "r²SCAN relaxation of the glass in our DFT code, 6 runs (116 atoms): 204 to 504 s each on 16 vCPUs (AMD EPYC, Intel Xeon).", "levels of the glass in our DFT code, once with HSE06 and twice with dielectric-dependent PBE0, 6 runs (116 atoms): 212 to 333 s each on 16 vCPUs (AMD EPYC).", "melt and quench of the insulator on the channel with PET-MAD, 10 runs (296 atoms): 753 to 2,595 s each on 16 vCPUs (AMD EPYC, Intel Xeon).", "r²SCAN relaxation of the stack in our DFT code, 10 runs (392 atoms): 276 to 676 s each on 16 vCPUs (AMD EPYC, Intel Xeon)."]}